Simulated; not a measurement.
{"formula": "Rb6SrBr8", "space_group": "R-3", "property": "band gap", "method": {"name": "HSE06, without phonons or spin–orbit coupling, but for the values that name the coupling", "program": "dft"}, "notes": ["The change that spin–orbit coupling makes to the gap is from HSE06 made self-consistent with it.", "Coordinates of k are in the reciprocal axes of the conventional cell."], "values": {"band_gap_eV": 5.35, "gap_type": "direct", "valence_top_at": "Γ", "conduction_bottom_at": "Γ", "least_direct_gap_eV": 5.35, "band_gap_with_spin_orbit_eV": 5.19, "least_direct_gap_with_spin_orbit_eV": 5.19}, "structure": {"cell": {"a": 9.983, "c": 20}, "sites": [["Rb", "18f", 0.0155, 0.4056, 0.9201], ["Sr", "3a", 0, 0, 0], ["Br", "6c", 0, 0, 0.3415], ["Br", "18f", 0.0083, 0.2548, 0.0855]], "relaxed_in": "r²SCAN+rVV10", "starting_structure": "a calculated one from the Alexandria database"}, "ground_state": {"method": "r²SCAN+rVV10", "program": "dft", "energy_above_hull_meV_per_atom": 26, "band_gap_eV": 4.69, "magnetic_order": "none"}, "notes_on_the_results": {"notes": ["The valence bands are as high at a point near k = (0.2, 0, 0.2), to within 0.01 eV."], "on_the_method": {"known_error": "In our tests on ten ionic halides to which it gave 4 to 6 eV, HSE06 was 1.1 to 2.6 eV narrower than the measured band gap."}}, "run_times": {"this_property": ["HSE06 single point with band energies, 2 runs (15 atoms): 21 s (9 k-points, bands at 4 k-points) and 27 s (16 k-points, bands at 3 k-points) on 16 vCPUs (Intel Xeon).", "r²SCAN+SOC single point with band energies (15 atoms, 16 k-points, with a search for the band edges over many further k-points): 10 s on 16 vCPUs (Intel Xeon).", "HSE06+SOC single point with band energies (15 atoms, 9 k-points, bands at 1 k-point): 44 s on 32 vCPUs (Intel Xeon).", "r²SCAN single point, 2 runs (15 atoms): 10 s (3×3×3 k-mesh) and 21 s (81 k-points) on 4 vCPUs (Intel Xeon).", "r²SCAN single point with band energies (15 atoms, 3×3×3 k-mesh, bands at 44 k-points): 8 s on 16 vCPUs (Intel Xeon).", "r²SCAN single point with band energies (15 atoms, 3×3×3 k-mesh, bands at 18 k-points): 19 s on 4 vCPUs (Intel Xeon).", "Together these used 44 vCPU-minutes."]}}